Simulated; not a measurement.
{"material": "amorphous Hf₆₆Zr₃₄ oxynitride with 49% N", "family": "amorphous high-κ oxides", "design": {"base": "Hf", "second": "Zr", "second_percent": 34, "third": null, "third_percent": 0, "fourth": null, "fourth_percent": 0, "nitrogen": 49}, "nominal_atomic_percent": {"Hf": 25.32, "N": 30.2, "O": 31.43, "Zr": 13.04}, "method": "One cell of this glass, which learned potentials quenched from the melt and DFT then relaxed. One cell's values scatter about the glass's. Springs kept the hot anions from pairing. So fast a quench leaves more disorder than a real glass has, and the composition may really crystallise or unmix. VASP then calculated the cells in r²SCAN+rVV10 at one k-point, without spin. A cell counts as relaxed if no force is over 0.15 eV/Å. A learned potential proposes how the ions follow a strain or a field, and directions in which it slides are pinned. That can leave one cell's modulus a fifth too high. The moduli are Voigt's averages, an upper bound. Neighbours are counted within 1.32 times the cation's usual distance to its three nearest anions, and their means are over the cations. The mean bond length averages each kind of bond's median. The formation energy is from the elements' crystals and molecules, whose runs had their own cutoff and k-meshes, with no correction. The electrons' responses are plain r²SCAN's. The spectrum is of independent electrons on a finer mesh, with the empty bands raised by HSE06's shift. Tauc's line is fitted where α is 30,000 to 200,000 per cm, and no gap is given where it ends well below the cells' lowest transitions. The index is at 633 nm, from ε∞ in a finite field, with that spectrum's dispersion.", "check_against_measurements": {"summary": "Against measurements on dense films and bulk glasses of oxides and oxynitrides, this method's mean error, and its root-mean-square error in a change, were: density 1% low and 5% (45 cases); Young's modulus 18% low and 21% (29 cases); index 1% high and 3% (34 cases); dielectric constant κ 3% low and 37% (76 cases); Tauc gap 13% low and 23% (31 cases, and 1 with no value). Over amorphous materials of all sorts, they were 1% high and 2% for 50 bond lengths, and 1% high and 13% for 53 coordination numbers. No formation energy or thermal conductivity was compared.", "properties": {"density": {"bar": "met", "least_change_taken_as_resolved": "12%"}, "Young's modulus": {"bar": "missed, with an error in a change of 21% (23% among films), against a bar of 11% and 64% for predicting no change", "least_change_taken_as_resolved": "26%"}, "refractive index": {"bar": "missed, with an error in a change of 4.1% among films, against a bar of 3.5% and 19% for predicting no change", "least_change_taken_as_resolved": "7%"}, "dielectric constant κ": {"bar": "missed, with an error in a change of 37% (45% among films), against a bar of 15% and 90% for predicting no change", "least_change_taken_as_resolved": "57%"}, "Tauc gap": {"bar": "missed, with an error in a change of 23%, against a bar of 9% and 39% for predicting no change", "least_change_taken_as_resolved": "26%"}, "mean bond length": {"bar": "missed, with an error in a change of 2.7% among films, against a bar of 2% and 22% for predicting no change", "least_change_taken_as_resolved": "4%"}, "mean coordination number": {"bar": "missed, with an error in a change of 13% (15% among films), against a bar of 10% and 69% for predicting no change", "least_change_taken_as_resolved": "17%"}}}, "known_limit": "In the comparison with measurements, five of nine films with much La or Zr had a calculated κ of 1.6 to 1.8 times the measured one, though two of LaLuO₃ had a third too little. So a rise in κ that comes from adding either may not be real.", "atoms_in_the_cell": {"Hf": 25, "N": 30, "O": 31, "Zr": 13}, "density_g_per_cm3": 8.505, "youngs_modulus_gpa": 159.874, "mean_coordination": 5.789, "mean_bond_length_angstrom": 2.132, "formation_energy_ev_per_atom": -2.704, "bulk_modulus_gpa": 143.895, "shear_modulus_gpa": 60.797, "failures": [], "structure_from_the_learned_potential": {"cubic_cell_side_angstrom": 10.855, "positions_angstrom": {"Hf": [[1.302, 7.582, 6.412], [7.181, 6.208, 4.194], [3.9, 2.846, 7.658], [4.774, 6.358, 9.925], [8.009, 6.538, 1.03], [6.303, 1.201, 3.166], [3.405, 0.007, 5.323], [10.284, 7.438, 9.266], [9.971, 5.069, 6.704], [8.786, 3.512, 3.235], [2.919, 4.628, 1.452], [10.185, 2.447, 8.484], [7.174, 3.604, 5.958], [9.282, 10.297, 8.169], [1.052, 2.307, 5.72], [7.019, 9.726, 10.36], [4.221, 9.2, 8.309], [1.413, 10.553, 10.759], [10.652, 4.213, 0.432], [9.065, 0.624, 5.178], [7.273, 7.298, 7.924], [1.007, 9.486, 3.476], [6.462, 0.631, 7.67], [8.283, 9.347, 2.542], [1.316, 10.759, 7.707]], "N": [[1.366, 7.537, 2.505], [4.428, 3.324, 1.894], [7.911, 10.37, 6.571], [8.495, 8.619, 9.179], [5.727, 4.822, 4.978], [9.0, 3.361, 10.136], [4.001, 6.377, 0.951], [5.919, 2.614, 7.491], [5.376, 10.707, 9.289], [1.991, 2.891, 3.997], [5.618, 7.666, 3.982], [0.099, 0.517, 9.367], [10.433, 0.915, 6.764], [7.374, 2.502, 2.002], [2.6, 1.355, 6.804], [7.974, 0.616, 9.249], [1.491, 5.529, 10.783], [7.598, 2.072, 4.683], [6.678, 5.483, 10.492], [5.056, 10.36, 6.518], [0.554, 3.66, 7.187], [8.652, 4.854, 4.973], [8.645, 3.492, 7.434], [0.686, 6.367, 7.962], [3.139, 9.356, 3.797], [5.652, 0.166, 1.342], [8.857, 7.429, 2.941], [7.405, 5.15, 2.421], [4.415, 1.198, 3.932], [3.871, 5.023, 8.458]], "O": [[3.457, 2.564, 9.55], [5.873, 8.097, 9.406], [2.545, 9.293, 6.792], [2.69, 10.406, 9.178], [3.024, 9.285, 0.818], [6.473, 5.43, 7.643], [1.382, 0.373, 4.531], [2.925, 0.977, 0.859], [3.075, 5.262, 3.324], [7.127, 8.342, 1.047], [0.703, 3.308, 9.692], [3.086, 6.885, 5.559], [10.265, 4.835, 2.457], [0.073, 8.972, 7.72], [3.431, 3.997, 6.065], [5.281, 7.746, 7.019], [9.727, 10.296, 3.653], [0.815, 10.773, 1.865], [6.356, 2.629, 10.423], [1.408, 3.271, 1.362], [8.952, 6.179, 8.137], [9.916, 2.406, 1.607], [10.248, 2.251, 4.241], [9.698, 6.2, 0.01], [8.52, 10.509, 0.905], [3.277, 7.694, 9.363], [0.398, 5.942, 5.333], [0.234, 8.382, 4.928], [7.047, 10.254, 3.853], [0.617, 8.643, 10.492], [7.651, 7.549, 5.947]], "Zr": [[6.276, 9.021, 5.452], [4.587, 5.739, 6.513], [3.646, 7.273, 3.57], [6.172, 4.035, 1.204], [3.893, 3.414, 4.083], [3.834, 10.549, 2.138], [2.144, 7.464, 0.488], [7.287, 3.949, 9.016], [0.812, 1.87, 2.687], [10.678, 6.539, 3.498], [8.333, 1.69, 0.326], [4.654, 1.37, 10.586], [1.76, 4.845, 8.816]]}}, "structure_relaxed_by_dft": {"cubic_cell_side_angstrom": 10.862, "positions_angstrom": {"Hf": [[1.271, 7.609, 6.447], [7.208, 6.241, 4.23], [3.883, 2.85, 7.639], [4.857, 6.32, 9.732], [8.044, 6.594, 1.041], [6.342, 1.212, 3.159], [3.417, 0.023, 5.315], [10.285, 7.412, 9.302], [9.97, 5.094, 6.716], [8.783, 3.532, 3.228], [2.903, 4.541, 1.42], [10.175, 2.435, 8.49], [7.206, 3.555, 5.946], [9.263, 10.288, 8.246], [1.032, 2.329, 5.695], [6.932, 9.801, 10.442], [4.228, 9.26, 8.322], [1.394, 10.497, 10.744], [10.639, 4.183, 0.437], [9.076, 0.591, 5.197], [7.301, 7.397, 7.951], [1.027, 9.482, 3.455], [6.444, 0.68, 7.718], [8.317, 9.386, 2.543], [1.299, 10.743, 7.686]], "N": [[1.46, 7.498, 2.516], [4.386, 3.181, 1.74], [7.9, 10.362, 6.623], [8.519, 8.626, 9.261], [5.797, 4.85, 5.059], [9.004, 3.344, 10.162], [4.08, 6.116, 0.726], [5.919, 2.672, 7.508], [5.325, 10.808, 9.328], [1.974, 2.905, 3.95], [5.611, 7.685, 4.018], [0.09, 0.471, 9.375], [10.438, 0.917, 6.77], [7.32, 2.606, 2.027], [2.569, 1.351, 6.778], [7.947, 0.62, 9.289], [1.451, 5.486, 10.805], [7.625, 2.046, 4.68], [6.748, 5.537, 10.531], [5.057, 10.411, 6.545], [0.532, 3.658, 7.189], [8.668, 4.85, 4.981], [8.633, 3.53, 7.46], [0.643, 6.351, 7.974], [3.146, 9.392, 3.799], [5.755, 0.163, 1.306], [8.93, 7.468, 2.913], [7.396, 5.217, 2.438], [4.45, 1.192, 3.917], [3.792, 4.979, 8.367]], "O": [[3.395, 2.583, 9.537], [5.878, 8.197, 9.418], [2.546, 9.31, 6.773], [2.652, 10.362, 9.169], [3.136, 9.182, 0.842], [6.31, 5.606, 7.904], [1.393, 0.394, 4.479], [2.936, 0.868, 0.859], [3.241, 5.252, 3.263], [7.134, 8.382, 1.086], [0.669, 3.278, 9.695], [3.063, 6.89, 5.603], [10.275, 4.827, 2.454], [0.064, 8.961, 7.718], [3.482, 3.962, 6.0], [5.289, 7.812, 7.03], [9.762, 10.315, 3.669], [0.784, 10.725, 1.83], [6.339, 2.737, 10.446], [1.374, 3.178, 1.325], [8.909, 6.194, 8.138], [9.866, 2.386, 1.646], [10.251, 2.245, 4.255], [9.706, 6.177, 0.005], [8.545, 10.568, 0.936], [3.31, 7.658, 9.331], [0.396, 5.967, 5.354], [0.262, 8.395, 4.916], [7.087, 10.275, 3.875], [0.682, 8.565, 10.499], [7.66, 7.554, 5.949]], "Zr": [[6.292, 9.066, 5.482], [4.602, 5.759, 6.503], [3.621, 7.292, 3.674], [6.108, 4.172, 1.207], [3.867, 3.357, 4.051], [3.924, 10.477, 2.105], [2.26, 7.388, 0.422], [7.329, 4.013, 9.061], [0.763, 1.812, 2.672], [10.729, 6.537, 3.488], [8.274, 1.727, 0.374], [4.607, 1.521, 10.672], [1.721, 4.822, 8.826]]}}, "run_times": ["melt and quench on the learned potential PET-MAD-S 1.6 (with VASP's single points, to correct its pressure), 6 runs (99 to 102 atoms): 7,243 to 11,464 s each on 4 vCPUs (AMD EPYC).", "r²SCAN+rVV10 relaxation in VASP, 6 runs (99 to 102 atoms): 587 to 1,143 s each on 16 vCPUs (AMD EPYC, Intel Xeon).", "r²SCAN response to a field in VASP, 4 runs (99 atoms): 1,619 to 6,077 s each on 16 vCPUs (AMD EPYC).", "r²SCAN+rVV10 force constants in VASP, 4 runs (99 atoms): 519 to 939 s each on 16 vCPUs (AMD EPYC, Intel Xeon).", "r²SCAN+rVV10 elastic constants in VASP, 6 runs (99 to 102 atoms): 881 to 2,296 s each on 16 vCPUs (AMD EPYC, Intel Xeon).", "HSE06 levels in VASP, 4 runs (99 atoms): 180 to 306 s each on 16 vCPUs (AMD EPYC, Intel Xeon).", "r²SCAN optical spectrum in VASP, 4 runs (99 atoms): 643 to 970 s each on 16 vCPUs (AMD EPYC)."]}